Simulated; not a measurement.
{"formula": "CeRhGe", "space_group": "Pnma", "property": "magnetic ground state among collinear orders", "method": {"name": "r²SCAN", "program": "dft", "known_error": "On compounds of Ce, Yb and the actinides in our tests, it told rightly whether a magnet has a net moment or is an antiferromagnet in 29 of 41, and gave moments to 30 of 43 that have no magnetic order. Its competing phases and elements may have used any of our builds. Put on one zero, their energies agreed within 0.13 meV per atom in nine of ten, but about one magnetic run in fifty ended in another state."}, "notes": ["The moments are spins alone, and a site's is that within a sphere whose radius is about 0.4 of its atom's shortest bond.", "The polarisation is averaged over about 0.1 eV.", "A real form can lie above another if it is made at high pressure or temperature. DFT can also misrank two forms, as r²SCAN puts rutile above anatase, and hcp Co above bcc.", "r²SCAN leaves the 4f electron of trivalent Ce at the Fermi level, which can make an insulator a metal. A partly filled 4f shell has several states in r²SCAN, and a calculation can end in one that is up to 0.1 eV per atom above the lowest.", "r²SCAN can give a metal moments that are too large, or that the real one lacks, and can choose the wrong order.", "The moment on Ce is the spin alone, without the orbital moment, which opposes the spin and is usually larger."], "caution": "Some of these results are doubtful; see the notes after them.", "values": {"magnetic_order": "ferromagnetic", "kind_of_order_is_decided_in_this_method": false, "net_moment_μB_per_formula_unit": 0.95, "magnetisation_T": 0.19, "site_moments_μB": {"Ce": 0.75}, "spin_polarisation_at_fermi_level_percent": 62, "list_of_orders": [{"order": "parallel spins", "energy_meV_per_magnetic_atom": 0}, {"order": "spins opposed in all of the Ce–Ce pairs at 3.65 Å, half at 3.70 Å and all at 7.36 Å", "energy_meV_per_magnetic_atom": 4.3}, {"order": "spins opposed in all of the Ce–Ce pairs at 3.65 Å, none at 3.70 Å and none at 7.36 Å", "energy_meV_per_magnetic_atom": 5.0}, {"order": "spins opposed in all of the Ce–Ce pairs at 3.65 Å, half at 3.70 Å and none at 7.36 Å", "energy_meV_per_magnetic_atom": 5.1}]}, "structure": {"cell": {"a": 7.13, "b": 4.521, "c": 7.356}, "sites": [["Ce", "4c", 0.024, 0.25, 0.1977], ["Rh", "4c", 0.2922, 0.25, 0.919], ["Ge", "4c", 0.1771, 0.25, 0.5872]], "relaxed_in": "r²SCAN", "starting_structure": "a calculated one from the Materials Project"}, "measured": ["The measured magnetic order is antiferromagnetic, at 2 K, by neutron diffraction, on a powder (Hartwig, Experimental report 5-31-2439, 2016).", "A real order can be non-collinear, or repeat over a longer distance than any of the few arrangements that are calculated."], "ground_state": {"method": "r²SCAN", "program": "dft", "energy_above_hull_meV_per_atom": 22}, "notes_on_the_results": {"notes": ["By their coarse meshes of k-points, the list's energies can be several meV off.", "The crystal lies 22 meV per atom above another structure of this formula, one from Alexandria in space group Pmmn.", "The magnetic order is undecided, since the lowest states are too close to rank with confidence. One of them has opposed spins and no net moment, and the values are for another.", "This is the lowest state found from 14 collinear starts. The list's distances and energies, per Ce, are from rougher runs with fewer k-points, on the structure relaxed from parallel spins. With the two compared states relaxed and with the full k-points, the best other state lies 3.6 meV per Ce higher. The list leaves out further states, from +7.5 up."]}}